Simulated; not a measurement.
{"fragment": "IrH(CO)4", "formula": "IrC4HO4", "face": "Ir(111)", "about": "Part of a network of reactions for the thermal atomic layer deposition of Ir on itself. The slab was cut from the crystal at rev-vdW-DF2's lattice (a = 3.859 Å), and is 11.1 Å thick, with its lowest 67% of atoms held. In rev-vdW-DF2's tests of this slab with Cl, CO and an adatom, a finer k-mesh than the energies' moved an energy of adsorption by up to 0.02 eV (1.0%), a wider cell (where the site was the same) by 0.05 eV (2.3%), and more held layers by 0.06 eV (2.9%), where the percentages are of those energies' mean size.", "method": "Plane-wave PAW DFT. rev-vdW-DF2 made the structures and vibrations, from starts that learned potentials proposed, and r²SCAN+rVV10, optB88-vdW and RPBE are single points on those structures. optB88-vdW is close kin to rev-vdW-DF2, so their agreement shows little, and RPBE has no dispersion, so it binds large fragments too weakly. A star marks what is adsorbed. Each fragment is alone in its cell on a clean face, where a film that grows is crowded and rough. Energies are electronic, with no zero-point energy unless they say so. The slab is Ir96, with its lowest 64 atoms held, in a cell of 1.03 nm² by 32.5 Å, with a dipole correction. Its k-mesh is 2×2 shifted for structures and 3×3 shifted for energies, which are extrapolated from a Gaussian smearing of 0.2 eV. Each energy had a search for lower electronic states. rev-vdW-DF2's also tested for a magnet, and the other methods have spin only where it found one. Free molecules and solids were relaxed in rev-vdW-DF2 too, in cells and meshes of their own, and each method has one cutoff for them and the slab. Atoms count as bonded within 1.22 times the sum of their covalent radii plus 0.1 Å, and hollows of different stacking aren't told apart. Wavenumbers are with the slab held still, so by the reduced mass the stretch of a bond to one of its atoms is too low, by up to about half where that atom is much the lighter.", "search": "The learned potential PET-MAD relaxed 112 starts, which were made by bringing the free molecule down onto the face, and as that could put its centre on the slab, 72 more that were docked. It then tried 96 changes to the lowest. Another learned potential relaxed 144 more starts. DFT relaxed 3 of the proposed structures.", "known_errors": ["Against 9 binding energies of H, O and small molecules on Ru, Rh and Ir, derived from measurements, the mean absolute error was 0.33 eV (29% of the mean size) in rev-vdW-DF2, 0.49 (43%) in r²SCAN+rVV10, 0.33 (29%) in optB88-vdW and 0.29 (25%) in RPBE. In rev-vdW-DF2, all of them were too strong. RPBE's error is mostly that of NH₃ and two alkanes, which it binds too weakly or not at all. In rev-vdW-DF2, 7 differences between them of over 0.2 eV (0.61 on average) were 25% off, and 100% had the right sign. So rev-vdW-DF2 missed our pass mark (0.2 eV and 25%, with differences under 50% off and 85% right in sign). Trends between faces are barely tested. No measured case had a halogen, a precursor or a large ligand, or was on Mo or a compound.", "In all 26 whole reactions that were checked against tabulated enthalpies (of metal halides, carbonyls and RuO₄), all four methods put the way from the gaseous precursor to the film too far uphill, by a mean 1.6 to 1.9 eV a molecule (47% to 57% of the mean size). Their spread doesn't show this error, and how it's shared among the steps is unknown.", "A random 75 early fragments were searched again, about three times as hard and from another seed. In rev-vdW-DF2 that found a state over 0.1 eV lower (3% of a mean formation energy) in 6 of them, by at most 0.8 eV. The larger ones among them had had about 50 to 65 starts on PET-MAD, where later ones have 112."], "first_starts_that_became_something_else_on_PET-MAD": {"IrH(CO)3* + CO*": 53, "Ir(CO)3* + CO* + H*": 28, "Ir(CO)4* + H*": 12, "Ir(CO)2* + 2 CO* + H*": 2, "others": 1}, "outcome": "No minimum was found in which it stays whole. In rev-vdW-DF2 the lowest of its starts relaxed to IrH(CO)2* + 2 CO*.", "run_times": ["a search for a fragment's poses with the learned potential PET-MAD (106 atoms): 2,146 s on 16 vCPUs (AMD EPYC).", "relaxations with a learned potential, and not DFT (106 atoms): 58 s on one shared H100.", "rev-vdW-DF2 relaxation of a slab, 4 runs (96 to 106 atoms): 58 to 1,353 s each on 16 vCPUs (AMD EPYC, Intel Xeon).", "rev-vdW-DF2 single point on a slab, with a search for lower electronic states, 2 runs (96 atoms): 35 to 544 s each on 16 vCPUs (AMD EPYC).", "r²SCAN+rVV10 single point on a slab, with a search for lower electronic states (96 atoms): 256 s on 16 vCPUs (AMD EPYC).", "optB88-vdW single point on a slab, with a search for lower electronic states (96 atoms): 82 s on 16 vCPUs (AMD EPYC).", "RPBE single point on a slab, with a search for lower electronic states (96 atoms): 69 s on 16 vCPUs (AMD EPYC)."]}